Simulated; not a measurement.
{"formula": "Sr4V2O4(Se2O5)(SeO3)4", "space_group": "Fdd2", "property": "the gap in a hybrid made for molecules, with unscreened exchange at long range", "method": {"name": "a long-range corrected hybrid, starting from the crystal as relaxed in r²SCAN", "program": "dft", "settings": {"hybrid": "LC-wPBE"}, "run_in": "LC-ωPBE", "as_run": ["The DFT code calculated the crystal as relaxed in r²SCAN, with no atom moved, in LC-ωPBE, which has no exact exchange at short range and 100% at long range, on PBE."], "in_general": "CAM-B3LYP (Yanai et al., 2004) and LC-ωPBE (Vydrov and Scuseria, 2006) lack a crystal's screening. Spin–orbit coupling and zero-point motion are left out. Allowing for those, in our tests CAM-B3LYP's gaps were 1 to 3 eV too wide in semiconductors and main-group oxides, and LC-ωPBE's 4 to 5, reaching 5 and 7 with partly filled d shells. CAM-B3LYP was within about 1 eV in alkali halides and alkaline-earth fluorides. The DFT code gives the levels and the moments. Our own scripts find the band edges, taking levels between the k-mesh's points from a like hybrid of shorter range."}, "notes": ["The DFT code calculated the crystal as relaxed in r²SCAN, with no atom moved, in LC-ωPBE, which has no exact exchange at short range and 100% at long range, on PBE."], "structure": {"cell": {"a": 12.15, "b": 25.342, "c": 12.896}, "sites": [["Sr", "16b", 0.1076, 0.2142, 0], ["Sr", "16b", 0.1209, 0.3775, 0.9769], ["V", "16b", 0.1072, 0.1303, 0.2554], ["Se", "16b", 0.0992, 0.0617, 0.9579], ["Se", "16b", 0.1082, 0.4497, 0.7235], ["Se", "16b", 0.1233, 0.0235, 0.507], ["O", "8a", 0, 0, 0.44], ["O", "16b", 0.0156, 0.4236, 0.5312], ["O", "16b", 0.0339, 0.4056, 0.7978], ["O", "16b", 0.0388, 0.2131, 0.5551], ["O", "16b", 0.0474, 0.0524, 0.8367], ["O", "16b", 0.0585, 0.165, 0.1596], ["O", "16b", 0.0696, 0.0504, 0.6146], ["O", "16b", 0.0703, 0.1546, 0.3978], ["O", "16b", 0.0768, 0.2166, 0.802], ["O", "16b", 0.0808, 0.3279, 0.46], ["O", "16b", 0.0871, 0.3706, 0.1891]], "relaxed_in": "r²SCAN", "starting_structure": "a measured one from the Crystallography Open Database"}, "values": {"band_gap_by_LC-ωPBE_in_eV": 9.68}, "notes_on_the_results": {"notes": ["Band gap (LC-ωPBE): 9.68 eV, direct, at Γ. The conduction bands are as low at a point near k = (0.67, 0, 0), to within 0.01 eV. r²SCAN's own gap is 3.00 eV, and direct. Here k is in the reciprocal axes of the conventional cell."]}, "run_times": {"this_calculation": ["LC-ωPBE single point (66 atoms, 9 k-points): 4.4 min on 32 vCPUs (AMD EPYC).", "The DFT code, double-range-separated hybrid single point with band energies (66 atoms, 9 k-points, bands at 4 k-points): 7.7 min on 32 vCPUs (Intel Xeon).", "Together these used 6.4 vCPU-hours."]}}